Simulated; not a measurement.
{"formula": "Hf2O(PO4)2", "space_group": "C2/m", "property": "large polarons", "method": {"name": "r²SCAN, by Fröhlich's model and Feynman's solution of it, from the band masses, the Born charges and the vibrations at Γ", "program": "dft", "known_error": "In our tests on six simple semiconductors and halides, the electrons' coupling lay within 20% of the value that follows from measurements in five (listed by Devreese, arXiv:cond-mat/0004497) and was half of it in CuCl (whose measured phonon we took from memory), and holes, edges of d or f bands and compounds of Pb, Bi or Po weren't tested."}, "notes": ["Spin–orbit coupling is left out. Where an edge is made of the levels of Hf, other than s levels, it can change that carrier's mass severalfold, and the other values change with the mass.", "Masses are in electron masses, at the polar phonons' energy from each band edge, and α is the Fröhlich coupling. The model leaves out short-range forces, which can trap a carrier whatever its α.", "Here k is in the reciprocal vectors of the cell that is given.", "The remaining notes are on the crystal's structure and ground state.", "The gap in r²SCAN is typically 20 to 30% too narrow, by our tests."], "values": {"electron_frohlich_coupling": 4.04, "electron_polaron_binding_meV": 325, "electron_polaron_mass_m_e": null, "hole_frohlich_coupling": 6.77, "hole_polaron_binding_meV": null, "hole_polaron_mass_m_e": null, "mean_longitudinal_polar_phonon_meV": 76}, "structure": {"cell": {"a": 13.692, "b": 6.59, "c": 10.075, "beta": 131.69}, "sites": [["Hf", "4i", 0.0571, 0, 0.4028], ["Hf", "4i", 0.3158, 0, 0.8649], ["P", "4i", 0.1698, 0, 0.0427], ["P", "4i", 0.4075, 0, 0.6639], ["O", "4i", 0.0327, 0, 0.8566], ["O", "4i", 0.1142, 0, 0.6565], ["O", "4i", 0.2667, 0, 0.5963], ["O", "4i", 0.2732, 0, 0.025], ["O", "4i", 0.4847, 0, 0.8668], ["O", "8j", 0.0696, 0.3108, 0.3965], ["O", "8j", 0.1849, 0.1899, 0.1422]], "relaxed_in": "r²SCAN", "starting_structure": "a calculated one from the Materials Project"}, "ground_state": {"method": "r²SCAN", "program": "dft", "energy_above_hull_meV_per_atom": 0, "magnetic_order": "none"}, "notes_on_the_results": {"notes": ["ε∞ is 3.12 and ε₀ is 8.93, and 1/ε∞ − 1/ε₀, as a mean over directions, is 0.208. The longitudinal polar modes that screen most lie between 33 and 153 meV. One mean stands for them only roughly.", "Electrons, at a point near k = (1, 0.44, −0.5): the conductivity mass is 1.8, and α uses ⟨√m⟩² = 2.0. Summed over the polar modes, α is 4.04, and with a mean phonon of 76 meV the length √(ħ/2mω) is 5.0 Å. The polaron is bound by 325 meV, and its mass is 6.4. With the band's anisotropy, the coupling adds to the polaron's mass, to first order, as α = 5.14 would in a round band. By direction and band, the masses run from about 1.0 to 14 or more, so one mass stands for them only roughly. So heavy a carrier, with so short a length, may really be a small polaron, which this model doesn't describe. The band is no ellipsoid, and by a rough estimate its warping could change the polaron's mass by over a fifth. So the polaron's mass counts as no value.", "Holes, at a point near k = (0.76, 0, −0.14): the conductivity mass is 4.5, and α uses ⟨√m⟩² = 5.3. Summed over the polar modes, α is 6.77, and with a mean phonon of 75 meV the length √(ħ/2mω) is 3.1 Å. The polaron is bound by 580 meV, and its mass is 90. With the band's anisotropy, the coupling adds to the polaron's mass, to first order, as α = 9.03 would in a round band. By direction and band, the masses run from about 1.8 to 17 or more, so one mass stands for them only roughly. The polaron's binding and mass count as no value, since so strongly coupled a carrier may well trap itself and hop, which a large polaron's model doesn't describe.", "Each band within 0.12 eV of an edge is calculated out to 0.4 Å⁻¹ from it, and interpolated smoothly between the calculated directions. The conductivity mass is from the carriers' mean squared speed in those bands, by Boltzmann's weights. Their kT is set to two fifths of the phonons' energy, so that a parabolic band's current would be carried at that energy.", "For the coupling and the range of masses, a band is taken as a parabola in each direction, which understates α and the polaron's mass where it flattens further out. Where it doesn't reach the phonons' energy, the parabola is fitted where it comes nearest to that, and is rough. In the coupling, a split-off band counts by its Boltzmann factor at 300 K, or is left out if it's over 0.04 eV away and flat in some direction. A polaron's mass is the conductivity mass times the factor that Feynman's whole solution gives for the ellipsoid that best fits its band."]}, "run_times": {"this_property": ["r²SCAN DFPT Γ-point phonons, permittivity and Born charges with their ground state (26 atoms, 36 k-points, further k-points of its own for the field's response): 92 s on 16 vCPUs (AMD EPYC).", "r²SCAN single point with band energies, 2 runs (26 atoms, 36 k-points): 27 s (bands at 197 k-points) and 34 s (bands at 196 k-points) on 16 vCPUs (AMD EPYC).", "r²SCAN single point with band energies, 2 runs (26 atoms, 36 k-points): 18 s (bands at 1 k-point) and 2.0 min (bands at 197 k-points) on 4 vCPUs.", "Together these used 50 vCPU-minutes."]}}